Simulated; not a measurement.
{"film": "amorphous InGaZnO₄ of low density (5.53 g/cm³)", "defect": "one added H", "method": "Plane-wave PAW DFT in VASP 6.6.1, with the potentials In_d, Ga_d_GW, Zn, O and H, at 450 eV, in a periodic amorphous cell of about 72 metal atoms, made self-consistent at the one k-point (¼, ¼, ¼). Each run begins with a rough one in PBEsol, which in a charged cell gives a BRMIX warning, as it starts from neutral atoms. Every run is a single point at a structure that r²SCAN relaxed in our DFT code, in a cell that a learned potential had quenched. A defect's structure is a minimum from a search about one site. It needn't be the lowest there, nor its charge the stable one. The cell has one defect for about 100 O, and a uniform background cancels any charge. Its O are matched to the perfect film's by the least movement, which also names any vacant site, and a distance from the defect is from the nearest of that site and its H. r²SCAN and LAK are meta-GGAs, and HSE06 is a screened hybrid. A shift is a core electron's binding energy, as XPS sees it, less its element's mean in the perfect cell. An initial-state shift has no hole, and is that of the depth of r²SCAN's 1s level, for the metals too. A shift with the hole comes from the cost in total energy of taking an electron from one atom's O 1s, In 3d, Ga 2p or Zn 2p shell and out of the cell, while the valence electrons relax, without spin, and the atoms and the other core electrons are held. That cost less the 1s level's depth is set against its mean over eight O, or two atoms of that metal, drawn at random from the perfect cell, and the difference is added to the initial-state shift. A defect's cell is aligned with the perfect one on the levels of the half of the atoms that lie furthest from the defect. The atoms described are any hydroxyl's O, the nearest metal to any H on metal and, where electrons are trapped, the nearby metal or pair of metals whose spheres gain most s electrons in r²SCAN. Beside an H, those must also match the metals that hold the electrons in our DFT code. If that leaves no O or no metal, the most changed one is added, which is that within 4 Å whose 1s level the defect moves most, up or down. In, Ga and Zn count as bonded to O within 2.65, 2.35 and 2.5 Å, and to H within 2.45, 2.2 and 2.25, and H to O within 1.3.", "film's_making": "The film is modelled by 8 cubic, periodic and stoichiometric cells of 168 atoms, with no surface and no hydrogen of their own. A learned potential cooled each from a melt, at 10 K/ps from 1,900 to 700 K, in a swollen box that it then released, which left it less dense, with wider voids. r²SCAN relaxed the cells to zero pressure, though a cube keeps a shear stress of about 1 GPa, and aged them: it put a vacancy (neutral, and +2) or a proton at each O, or a hydride beside each metal atom, relaxed, undid that and relaxed again, and kept any form that was over 0.04 eV lower with no O–O or metal–metal bond. A wider search can still find lower ones. A sputtered or ALD film isn't made so, and its structure may differ.", "known_errors": "An initial-state shift can have the wrong sign beside a defect: in our first 450 or so defects, r²SCAN's hole added 0.4 to 1.0 eV at a hydroxyl, and took 0.3 to 1.0 eV from a metal with trapped electrons, 0.2 ± 0.1 from a hydride's metal and 0.1 ± 0.2 from an O beside a vacancy. Beside a charged defect that was alone, with no free carriers, the shifts would be roughly 0.2 eV higher for each positive charge and lower for each negative one, which can be 100% of them, and that isn't added. The few drawn atoms leave the zero of the shifts with a hole unsure by about 0.04 eV, or 8% of a shift of 0.5 eV. In five defects' cells, a cutoff of 600 eV or four k-points moved r²SCAN's shifts by at most 0.01 eV, or 2% of their mean size. Between gases, such shifts were within about 5% of those of PySCF with all electrons, though each metal had only two or three gases. No larger cell was tried, and no second code has repeated a film.", "lab_check": "Against hydroxyls' measured O 1s shifts in eight crystalline hydroxides and oxyhydroxides, r²SCAN's were 14% (0.16 eV) off on average, mostly too small, which passes our bar of 25%. LAK's and HSE06's were 12% off. In amorphous InGaZnO₄, ZnGa₂O₄ and ZnAl₂O₄, seven separations of O 1s from a metal's line, less the same in that metal's own oxide, were 92% (0.23 eV) off in r²SCAN, which misses that bar, though the sources themselves scatter by 0.1 to 0.3 eV. The shifts of metal–metal bonds in GaSe and InSe had the right sign and were 33% too small, but are too few for a test. No shift at a vacancy or a hydride was checked.", "series": "XPS shifts: added H atoms in amorphous InGaZnO₄ of low density (5.53 g/cm³)", "cell": {"name": "cell 2, site 116", "atoms_with_no_defect": "In24 Ga24 Zn24 O96", "side_Å": 12.94, "film's_density_g/cm³": 5.53}, "charge": "−1", "hydrogen_is": "H on metal", "atoms_within_4_Å_of_the_defect_or_described_below,_by_their_numbers_in_this_cell,_xyz_in_Å": "H 168: 0.00 0.00 0.00; Zn 64: 1.04 -0.89 -0.82; Zn 54: -0.16 -1.06 1.74; O 98: -1.33 0.56 2.11; Zn 49: -1.52 1.98 0.80; O 164: -2.53 0.81 -0.60; O 88: 1.00 -2.43 0.78; O 116: 2.75 -0.06 -0.43; O 130: -1.84 -2.11 0.81; O 80: 1.49 0.16 2.66; O 82: 0.50 -2.31 -1.97; Ga 35: -2.97 -0.83 0.07; Ga 27: 2.82 0.38 1.43; Ga 44: -1.84 1.60 -2.15; O 148: -0.06 2.07 -2.52; Ga 47: -0.03 1.46 3.03; In 3: -0.60 -3.31 -0.46; O 85: 0.38 2.86 1.89; O 146: -1.50 3.26 -0.74; O 87: -2.20 0.05 -3.22", "about_this_form": ["This form came from a search for H on metal, which usually isn't the lowest at this charge: in r²SCAN a hydroxyl beside a metal–metal bond is often lower."], "atoms": [{"line": "O 1s of atom 88", "is": "the most changed O within 4 Å", "neighbours_(and_how_many_O_each_metal_has)": "Ga at 1.82 Å (4 O), Zn at 2.04 Å (5 O), In at 2.20 Å (5 O), Zn at 2.23 Å (3 O)", "from_the_defect_Å": 2.74, "in_the_perfect_film": "Ga at 1.85 Å (4 O), Zn at 1.99 Å (5 O), Zn at 2.06 Å (3 O), In at 2.28 Å (5 O)", "moved_from_there_Å": 0.1, "initial-state_shift_in_r²SCAN_eV": -0.47, "of_which_the_change_from_the_perfect_film_eV": -0.67, "shift_with_the_hole_eV": {"r²SCAN": -0.52, "LAK": -0.55, "HSE06": -0.56}}, {"line": "Zn 2p of atom 64", "is": "the nearest metal to an H on metal", "neighbours": "O at 1.90, 1.94 and 2.23 Å; H at 1.60 Å; nearest metal Zn at 2.84 Å", "from_the_defect_Å": 1.6, "in_the_perfect_film": "O at 1.82, 1.82 and 2.06 Å; nearest metal In at 3.04 Å", "moved_from_there_Å": 0.63, "initial-state_shift_in_r²SCAN_eV": 0.01, "of_which_the_change_from_the_perfect_film_eV": -1.04, "shift_with_the_hole_eV": {"r²SCAN": -0.33, "LAK": -0.39, "HSE06": -0.38}}], "other_atoms_within_4_Å": {"columns": "the atom (and its neighbours), its distance from the defect in Å, its initial-state shift in r²SCAN, and the change in that from the perfect film, in eV", "rows": ["Zn 54 (5 O and 1 H, was 5 O) 2.04 -0.78 -0.23", "O 98 (GaZn2) 2.55 -0.97 -0.16", "Zn 49 (5 O) 2.62 -0.71 0.01", "O 164 (Ga2Zn) 2.72 -0.51 -0.02", "O 116 (In2GaZn) 2.79 0.02 -0.49", "O 130 (InGaZn2) 2.92 0.02 -0.17", "O 80 (InGa2Zn) 3.05 0.07 -0.11", "O 82 (InZn2) 3.07 -0.57 -0.62", "Ga 35 (4 O) 3.08 -0.07 -0.04", "Ga 27 (4 O) 3.18 -0.16 -0.11", "Ga 44 (5 O) 3.25 -0.62 0.02", "O 148 (Ga2Zn) 3.26 -0.81 -0.03", "Ga 47 (5 O) 3.36 -0.25 -0.08", "In 3 (5 O) 3.40 -0.21 -0.26", "O 85 (InGaZn2) 3.45 -0.65 -0.07", "O 146 (InGa2Zn) 3.66 -0.42 0.01", "O 87 (In2Ga) 3.89 -0.39 -0.01"]}, "initial-state_shifts_in_r²SCAN_of_the_cell's_96_O": {"mean_change_from_the_perfect_film_of_the_11_within_4_Å_eV": -0.21, "greatest_eV": {"here": 0.8, "at_the_same_sites_in_the_perfect_film": 0.8}, "number_over_+0.8_eV": {"here": 1, "at_the_same_sites_in_the_perfect_film": 1}}, "rough_addition_to_the_shifts_beside_the_defect_if_it_were_alone,_with_no_background_or_free_carriers,_as_a_point_charge_in_the_film's_calculated_static_permittivity_eV": -0.23, "mean_seconds_for_one_hole_on_16_vCPUs,_with_the_last_two_starting_from_r²SCAN's_orbitals": {"the start in PBEsol": 238, "r²SCAN": 618, "LAK": 742, "HSE06": 2798}, "run_times": ["r²SCAN ground state, with core levels and field gradients, in VASP, 2 runs (168 to 169 atoms): 649 to 1,280 s each on 16 vCPUs (AMD EPYC, Intel Xeon).", "single points with a core hole in r²SCAN, then LAK, then HSE06, in VASP, 2 runs (169 atoms): 3,291 to 5,505 s each on 16 vCPUs (Intel Xeon).", "LAK ground state, with core levels and field gradients, in VASP (169 atoms): 1,508 s on 16 vCPUs (Intel Xeon).", "HSE06 ground state, with core levels and field gradients, in VASP (169 atoms): 3,617 s on 16 vCPUs (Intel Xeon)."]}